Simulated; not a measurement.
{"formula": "ZnInBr3", "space_group": "P1", "property": "orbital make-up of the electronic states", "method": {"name": "r²SCAN+rVV10, with Löwdin's projections of the states", "program": "our DFT code", "known_error": "In our tests on 61 crystals, our DFT code and VASP agreed within 0.05 eV on a centre and 1 point on a share nine times in ten, but another choice of orbitals often changes a share by 10 to 60% of itself, and typically moves a centre by 0.1 eV, or by 0.3 for an early metal's d and 0.7 for a metal's p."}, "notes": ["Our DFT code projects the states on free atoms' orbitals, made orthogonal by Löwdin's method, and our own script averages over energy, so counts and shares are approximate.", "A shell's centre is the mean energy of the middle 80% of its filled states, over all its element's atoms, and its marks are the means around their 10% and 90% points. Its count includes its share of the bonds, so a formally empty shell has one too.", "In our tests against measurement (in arXiv:1505.05245 and arXiv:2007.11150), r²SCAN put the d states of Zn and Cd 1.6 to 3.2 eV too high.", "Energies are from the valence-band top, and states are counted down to −17 eV. A shell may have gaps between its marks, so its centre is a mean and needn't be a level. Weight in a distant band can pull a mark far out, and the centre too.", "The shares of the highest filled and the lowest empty state are means over any states that are degenerate with them. Those within 0.3 eV can differ, since a flatter band nearby can outweigh that state.", "The rest of the states lies in shells that aren't named, such as most elements' outer s, or in no orbital, as between the atoms. Most metals' empty p shells aren't projected on, so their neighbours' counts and shares take in part of that weight.", "These states are calculated without spin–orbit coupling, which would split Br 4p and In 5p.", "The remaining notes are on the crystal's structure and ground state.", "The gap of a halide in r²SCAN+rVV10 is typically 25 to 35% too narrow, by our tests."], "caution": "The crystal's structure or ground state is in some doubt; see the notes after the results.", "structure": {"cell": {"a": 6.625, "b": 6.337, "c": 7.549, "alpha": 78.56, "beta": 90.05, "gamma": 86.14}, "sites": [["Zn", "1a", 0, 0, 0], ["Zn", "1a", 0.496, 0.0651, 0.701], ["In", "1a", 0.054, 0.6859, 0.5737], ["In", "1a", 0.5645, 0.5337, 0.14], ["Br", "1a", 0.041, 0.6208, 0.009], ["Br", "1a", 0.304, 0.2642, 0.4526], ["Br", "1a", 0.3458, 0.1184, 0.9867], ["Br", "1a", 0.5281, 0.6921, 0.6871], ["Br", "1a", 0.84, 0.1837, 0.7139], ["Br", "1a", 0.8171, 0.0782, 0.2485]], "relaxed_in": "r²SCAN+rVV10", "starting_structure": "a calculated one from the Open Quantum Materials Database"}, "values": {"filled_shells": {"Zn 3d": {"electrons_per_atom": 10.0, "centre_eV": -6.32, "lower_mark_eV": -6.5, "upper_mark_eV": -5.6}, "In 5s": {"electrons_per_atom": 2.0, "centre_eV": -2.2, "lower_mark_eV": -4.2, "upper_mark_eV": -0.2}, "In 5p": {"electrons_per_atom": 0.8, "centre_eV": null, "lower_mark_eV": null, "upper_mark_eV": -1.2}, "Br 4p": {"electrons_per_atom": 5.5, "centre_eV": -2.29, "lower_mark_eV": -4.5, "upper_mark_eV": -0.9}}, "shares_within_0.3_eV_of_the_valence_band_top_percent": {"Br 4p": 53, "In 5s": 43, "In 5p": 2, "Zn 3d": 1, "the rest": 1}, "shares_within_0.3_eV_of_the_conduction_band_bottom_percent": {"In 5p": 80, "Br 4p": 7, "In 5s": 1, "the rest": 13}, "shares_of_the_highest_filled_state_percent": {"Br 4p": 53, "In 5s": 43, "In 5p": 2, "the rest": 1}, "shares_of_the_lowest_empty_state_percent": {"In 5p": 84, "Br 4p": 4, "the rest": 12}}, "ground_state": {"method": "r²SCAN+rVV10", "program": "our DFT code", "energy_above_hull_meV_per_atom": 22, "magnetic_order": "none"}, "notes_on_the_results": {"notes": ["Part of In 5p lies far down, among the s bands, which pull its lower mark down to −14.6 eV, and can pull its centre too, which comes out at −4.33 eV, so neither is given as a value.", "The remaining notes are on the crystal's structure and ground state.", "The crystal's relaxation moved far from the starting structure."]}, "run_times": {"this_property": ["Our DFT code, r²SCAN+rVV10 single point with density of states (10 atoms, 4×4×4 k-mesh, 648-point k-mesh for the density of states): 99 s on 16 vCPUs (Intel Xeon)."]}}